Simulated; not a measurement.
{"fragment": "Mo(NH2)(HF)", "formula": "MoH3NF", "face": "β-Mo₂N(001)", "about": "Part of a network of reactions for the thermal atomic layer deposition of Mo2N on itself. The slab was cut from the crystal at rev-vdW-DF2's lattice (a = 4.244, c = 7.987 Å), and is 10.3 Å thick, with its lowest 67% of atoms held and Mo and N outermost. In rev-vdW-DF2 it had the lowest surface energy of 12 endings with the film's own formula, of 8 low-index faces that aren't polar, each in its smallest cell. In rev-vdW-DF2's tests of this slab with Cl, CO and an adatom, a finer k-mesh than the energies' moved an energy of adsorption by up to 0.03 eV (1.3%), a wider cell (where the site was the same) by 0.01 eV (0.4%), and more held layers by 0.01 eV (0.6%), where the percentages are of those energies' mean size. In rev-vdW-DF2 3.5% of the bulk crystal's phonon modes are imaginary, down to 125i cm⁻¹, so it may distort, though this slab didn't. By that functional's static energies this ending would take up more N wherever the film is stable, so a lone fragment here binds to a face that would probably be partly covered. Vibrations are taken on a rigid slab, so by the reduced mass the stretch of a bond to one of its N, other than H's, can be a quarter or more too low. The film is taken to be this form of the crystal, though it may grow in another, or be amorphous.", "method": "Plane-wave PAW DFT. rev-vdW-DF2 made the structures and vibrations, from starts that learned potentials proposed, and r²SCAN+rVV10, optB88-vdW and RPBE are single points on those structures. optB88-vdW is close kin to rev-vdW-DF2, so their agreement shows little, and RPBE has no dispersion, so it binds large fragments too weakly. A star marks what is adsorbed. Each fragment is alone in its cell on a clean face, where a film that grows is crowded and rough. Energies are electronic, with no zero-point energy unless they say so. The slab is Mo72N36, with its lowest 72 atoms held, in a cell of 1.08 nm² by 27.5 Å, with a dipole correction. Its k-mesh is 2×2 shifted for structures and 3×3 shifted for energies, which are extrapolated from a Gaussian smearing of 0.2 eV. Each energy had a search for lower electronic states. rev-vdW-DF2's also tested for a magnet, and the other methods have spin only where it found one. Free molecules and solids were relaxed in rev-vdW-DF2 too, in cells and meshes of their own, and each method has one cutoff for them and the slab. Atoms count as bonded within 1.22 times the sum of their covalent radii plus 0.1 Å, and hollows of different stacking aren't told apart. Wavenumbers are with the slab held still, so by the reduced mass the stretch of a bond to one of its atoms is too low, by up to about half where that atom is much the lighter.", "search": "The learned potential PET-MAD relaxed 112 starts, which were made by docking it at random sites. It then tried 64 changes to the lowest. Another learned potential relaxed 144 more starts. DFT relaxed 5 of the proposed structures.", "known_errors": ["Against 9 binding energies of H, O and small molecules on Ru, Rh and Ir, derived from measurements, the mean absolute error was 0.33 eV (29% of the mean size) in rev-vdW-DF2, 0.49 (43%) in r²SCAN+rVV10, 0.33 (29%) in optB88-vdW and 0.29 (25%) in RPBE. In rev-vdW-DF2, all of them were too strong. RPBE's error is mostly that of NH₃ and two alkanes, which it binds too weakly or not at all. In rev-vdW-DF2, 7 differences between them of over 0.2 eV (0.61 on average) were 25% off, and 100% had the right sign. So rev-vdW-DF2 missed our pass mark (0.2 eV and 25%, with differences under 50% off and 85% right in sign). Trends between faces are barely tested. No measured case had a halogen, a precursor or a large ligand, or was on Mo or a compound.", "In all 26 whole reactions that were checked against tabulated enthalpies (of metal halides, carbonyls and RuO₄), all four methods put the way from the gaseous precursor to the film too far uphill, by a mean 1.6 to 1.9 eV a molecule (47% to 57% of the mean size). Their spread doesn't show this error, and how it's shared among the steps is unknown.", "A random 75 early fragments were searched again, about three times as hard and from another seed. In rev-vdW-DF2 that found a state over 0.1 eV lower (3% of a mean formation energy) in 6 of them, by at most 0.8 eV. The larger ones among them had had about 50 to 65 starts on PET-MAD, where later ones have 112."], "first_starts_that_became_something_else_on_PET-MAD": {"MoH(NH2)F*": 19, "Mo(NH3)F*": 18, "Mo(NH2)* + HF*": 11, "Mo(NH2)F* + H*": 10, "others": 8}, "formation_energy_eV": {"reaction": "Mo(solid) + HF(g) + NH3(g) → Mo(NH2)(HF)* + 0.5 H2(g)", "rev-vdW-DF2": -0.05, "r²SCAN+rVV10": -0.13, "optB88-vdW": -0.18, "RPBE": 0.76, "range": "0.94 eV, 336% of their mean size (0.13 eV without RPBE)", "signs": "differ, but only by RPBE's"}, "in_rev-vdW-DF2": {"bonded": "Mo to 4 Mo; N to 1 Mo", "bonds_to_the_slab_Å": {"Mo1–Mo(s)": [2.27, 2.63, 2.85, 3.2], "N4–Mo(s)": [2.17]}, "own_bonds_Å": {"Mo1–F2": 2.36, "F2–H3": 0.99, "Mo1–N4": 2.1, "N4–H5": 1.03, "N4–H6": 1.03}, "bader_charge_e": -0.05, "bader_charges_e": {"Mo1": 0.57, "F2": -0.74, "H3": 0.59, "N4": -1.18, "H5": 0.35, "H6": 0.36}, "work_function_eV": {"clean": 4.15, "with_it": 3.9}, "d_band_centre_of_the_bonded_atoms_when_clean_eV": -0.3, "largest_move_of_a_slab_atom_Å": 0.18, "wavenumbers_cm-1": "42 67 117 129 177 211 223 387 491 498 562 605 706 745 1484 2739 3313 3399", "poses_and_their_eV_above_it_on_the_structures_mesh": [["Mo to 4 Mo; N to 1 Mo", 0.0], ["Mo to 5 Mo; N to 1 Mo", 0.09]], "structure_Å": "Mo1 0.00 0.00 1.44; F2 -1.13 -1.31 3.05; H3 -1.62 -1.55 2.22; N4 -0.94 1.80 1.96; H5 -1.83 1.67 2.47; H6 -0.40 2.53 2.45; Mo(s) 1.77 2.04 -0.27; Mo(s) -1.22 -0.84 -0.28; Mo(s) -1.08 2.09 -0.18; Mo(s) 1.87 -0.78 -0.23"}, "doubts": ["Some of these results are doubtful; see the notes after them."], "notes_on_the_results": {"doubts": ["In DFT 3 of its 5 starts didn't stay whole, and the lowest of those became MoH(NH2)F*, so this minimum may be a high and short-lived one, whose energy is no guide to how strongly the face binds it."]}, "run_times": ["a search for a fragment's poses with the learned potential PET-MAD (114 atoms): 934 s on 16 vCPUs (AMD EPYC).", "relaxations with a learned potential, and not DFT (114 atoms): 28 s on one shared H100.", "rev-vdW-DF2 relaxation of a slab, 6 runs (108 to 114 atoms): 56 to 655 s each on 16 vCPUs (AMD EPYC, Intel Xeon).", "rev-vdW-DF2 single point on a slab, with a search for lower electronic states, 4 runs (108 to 114 atoms): 31 to 1,712 s each on 16 vCPUs (AMD EPYC, Intel Xeon).", "r²SCAN+rVV10 single point on a slab, with a search for lower electronic states, 2 runs (108 to 114 atoms): 227 to 335 s each on 16 vCPUs (AMD EPYC, Intel Xeon).", "optB88-vdW single point on a slab, with a search for lower electronic states, 2 runs (108 to 114 atoms): 80 to 95 s each on 16 vCPUs (AMD EPYC, Intel Xeon).", "RPBE single point on a slab, with a search for lower electronic states, 2 runs (108 to 114 atoms): 81 to 122 s each on 16 vCPUs (AMD EPYC, Intel Xeon).", "rev-vdW-DF2 force constants of an adsorbate by finite differences in the DFT code (114 atoms): 978 s on 16 vCPUs (AMD EPYC)."]}